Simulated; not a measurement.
{"reaction": "Pb(OEt)2 → Pb(OH)(OEt) + C2H4", "what": "Loss of an alkene from OEt in diethoxolead, in the gas", "ligands": {"OEt": "ethoxo", "OH": "hydroxo"}, "about": "Each species is calculated as one uncharged molecule in vacuum, in its lowest form found, whatever its form in a real solid, liquid or vapour. Molecules are chosen to fill series, and some have never been made.", "series": ["Loss of an alkene from OEt in M(OEt)2, in the gas", "Loss of an alkene from X in PbX2, in the gas"], "method": {"program": "The DFT code, in Gaussian basis sets, with all electrons and scalar relativity (X2C).", "structures": "Shapes, conformers and spins were searched with the learned potential OrbMol-v2. The lowest few of each spin were then relaxed in PBE0-D3(BJ), which also gave the harmonic vibrations. That used x2c-TZVPPall on C and H, and the energies' basis on other atoms.", "energies": "Single points on those structures, each with a search for lower electronic states, in x2c-TZVPPall (quadruple zeta from K on) with added diffuse functions, and with no counterpoise correction. Open shells are unrestricted, and so is a singlet where that lowers it. Each species has the spin that is lowest in ωB97M-V, which is the main method. ωB97M(2) is a double hybrid.", "CCSD(T)": "On restricted Hartree–Fock orbitals, in x2c-TZVPPall, plus MP2's change on going to x2c-QZVPPall with added diffuse functions. Hf to Hg instead have cc-pwCVTZ-PP and cc-pwCVQZ-PP, with core potentials. The valence is correlated, with any shells just under it, and the rest is frozen. It isn't extrapolated to a complete basis.", "thermal_terms": "An ideal gas at 1 bar, of rigid rotors with PBE0-D3(BJ)'s unscaled harmonic vibrations. The entropy of modes under about 100 cm⁻¹ is damped by Grimme's formula. Only one conformer counts, so entropies and free energies of floppy molecules are rough. All the methods share these terms, and the spin–orbit shift.", "charges_and_bond_orders": "Intrinsic charges and spin populations come from the DFT code's own form of intrinsic atomic orbitals, and bond orders are Wiberg–Mayer indices in similar orbitals.", "spin_orbit_coupling": "Its shift is that of self-consistent two-component PBE0, in a triple-zeta basis with spin–orbit core potentials on heavy atoms. A light degenerate radical has its first-order lowering instead, and a free F, Cl or Br atom has its hydride's shift plus that lowering (an atom's from the DFT code's built-in PBE atom)."}, "check_against_measurements": "This kind of step is unchecked, as the check had no such case. On 16 measured enthalpies of reductive elimination (of H2, CH4, SiH4 or a halogen, mostly from groups 13 and 14), ωB97M-V is off by a mean of 11 kJ/mol (3.7%), and passes the marks that were set beforehand.", "check_of_the_search": "Of 139 random reactions that were searched again, with 2.5 times the effort and other random starts, 0 of 263 species and 2 of 32 saddles came out over 4 kJ/mol lower. The largest fall in a barrier was 41 kJ/mol (13%). The reaction enthalpies moved by a mean of 0.1 kJ/mol (0.04%). That leaves out 1 whose repeat hadn't ended.", "products_less_reactants": {"enthalpy_at_298_K_kJ_per_mol": {"ωB97M-V": 51.8, "PBE0-D3(BJ)": 65.8, "r²SCAN-D4": 60.5, "ωB97M(2)": 55.5, "CCSD(T)": 49.8}, "agreement": "The 5 values agree on its sign. They span 16 kJ/mol, or 31% of ωB97M-V's.", "its_parts_kJ_per_mol": {"ωB97M-V electronic energy": 62.8, "spin–orbit shift": 1.0, "PBE0-D3(BJ) zero-point energy": -14.7, "heating to 298 K": 2.6}, "PBE0-D3(BJ)_entropy_at_298_K_J_per_mol_K": 157, "ωB97M-V_Gibbs_energy_at_1_bar_kJ_per_mol": {"298 K": 5, "500 K": -29, "700 K": -64}, "D3(BJ)_dispersion's_part_of_PBE0's_value_kJ_per_mol": 7.7}, "barrier": {"path": "One step, in the reactant's spin, in which a hydrogen moves from the alkyl group's second carbon to the ligand's donor atom, whose bond to that group breaks. No other mechanism was searched, and one may be faster.", "search": "It's the lowest found in 40 tries with the learned potential OrbMol-v2, refined in PBE0-D3(BJ). Only the potential's own saddle, which lies close by, was followed downhill to both sides.", "check_against_measurements": "This kind of step is unchecked, as the check had no such case. A check on 9 measured activation energies (of β-hydride elimination from alkyls of B, Al and Ga, and of the decay of SiH4, Si2H6 and GeH4) missed its marks, as only 5 gave a saddle in PBE0. With ωB97M-V added for such saddles, 9 of the same cases give one, and ωB97M-V is off by a mean of 10 kJ/mol (6.3%), and most on Si2H6, whose saddle lies under its products. Its changes between like molecules are 83% off, and too few are clear for a verdict.", "from_the_separate_reactants_to_the_saddle_without_tunnelling": {"enthalpy_at_298_K_kJ_per_mol": {"ωB97M-V": 250.8, "PBE0-D3(BJ)": 242.3, "r²SCAN-D4": 235.0, "ωB97M(2)": 253.3, "CCSD(T)": 252.0}, "agreement": "The 5 values agree on its sign. They span 18 kJ/mol, or 7% of ωB97M-V's.", "its_parts_kJ_per_mol": {"ωB97M-V electronic energy": 272.6, "spin–orbit shift": -2.7, "PBE0-D3(BJ) zero-point energy": -19.6, "heating to 298 K": 0.5}, "PBE0-D3(BJ)_entropy_at_298_K_J_per_mol_K": 4, "ωB97M-V_Gibbs_energy_at_1_bar_kJ_per_mol": {"298 K": 250, "500 K": 249, "700 K": 247}, "D3(BJ)_dispersion's_part_of_PBE0's_value_kJ_per_mol": -0.9}, "saddle_in_PBE0-D3(BJ)": {"imaginary_wavenumber_cm⁻¹": 1240, "breaking": [{"bond": "C–H", "length_Å": 1.625, "order": 0.3}, {"bond": "O–C", "length_Å": 1.616, "order": 0.68}], "forming": [{"bond": "O–H", "length_Å": 1.106, "order": 0.53}], "moving_hydrogen's_intrinsic_charge_e": 0.33, "centre's_intrinsic_charge_e": 0.94, "atoms_Å": "Pb 0.000 0.000 0.000; C 3.346 -1.053 -1.547; C 2.204 -0.305 -2.199; O 0.956 -0.705 -1.685; H 3.207 -2.131 -1.653; H 3.408 -0.812 -0.483; H 4.299 -0.779 -2.006; H 2.193 -0.509 -3.276; H 2.357 0.775 -2.078; C 3.319 2.704 1.226; C 1.952 2.489 1.624; O 1.533 1.478 0.434; H 3.574 3.664 0.793; H 4.098 2.243 1.822; H 2.592 1.687 0.188; H 1.249 3.313 1.512; H 1.766 1.920 2.533"}}, "rates": {"method": "Transition-state theory for this one path, with no tunnelling or recrossing. It's capped where the step or its reverse would outrun the collisions of hard spheres 5 Å across. It's the forward rate alone, in the high-pressure limit, so a small molecule at a reactor's pressure can be far slower, and a surface far faster. The rates aren't checked against measurements, and an error of 10 kJ/mol changes one 8-fold at 300 °C. The methods share their entropies, whose error can be tenfold too, and isn't in the spread.", "200 °C": {"log10_of_the_rate_per_s": {"ωB97M-V": -14.5, "PBE0-D3(BJ)": -13.5, "r²SCAN-D4": -12.7, "ωB97M(2)": -14.7, "CCSD(T)": -14.6}, "spread_across_methods_in_powers_of_ten": 2.0, "in_ωB97M-V": {"set_by": "the saddle", "ΔH_kJ_per_mol": 252, "log10_of_the_prefactor_of_exp(−ΔH/RT)_per_s": 13.3}}, "300 °C": {"log10_of_the_rate_per_s": {"ωB97M-V": -9.5, "PBE0-D3(BJ)": -8.8, "r²SCAN-D4": -8.1, "ωB97M(2)": -9.8, "CCSD(T)": -9.6}, "spread_across_methods_in_powers_of_ten": 1.7, "in_ωB97M-V": {"set_by": "the saddle", "ΔH_kJ_per_mol": 252, "log10_of_the_prefactor_of_exp(−ΔH/RT)_per_s": 13.4}}, "400 °C": {"log10_of_the_rate_per_s": {"ωB97M-V": -6.0, "PBE0-D3(BJ)": -5.4, "r²SCAN-D4": -4.8, "ωB97M(2)": -6.2, "CCSD(T)": -6.1}, "spread_across_methods_in_powers_of_ten": 1.4, "in_ωB97M-V": {"set_by": "the saddle", "ΔH_kJ_per_mol": 252, "log10_of_the_prefactor_of_exp(−ΔH/RT)_per_s": 13.5}}}, "species": [{"species": "Pb(OEt)2", "name": "diethoxolead", "formula": "C4H10O2Pb", "spin": "singlet", "spins_tried": ["singlet", "triplet"], "starts_relaxed": {"by the learned potential": 38, "by DFT, until clearly higher": 6}, "in_PBE0-D3(BJ)": {"bonds_to_the_centre": [{"ligand": "OEt", "count": 1, "distances_Å": {"Pb–O": 2.068}, "bond_order": 0.86, "relaxed_force_constant_N_per_m": 257, "ligand's_intrinsic_charge_e": -0.47}, {"ligand": "OEt", "count": 1, "distances_Å": {"Pb–O": 2.091}, "bond_order": 0.79, "relaxed_force_constant_N_per_m": 240, "ligand's_intrinsic_charge_e": -0.5}], "angles_degrees": {"O–Pb–O": [93]}, "centre's_charge_e": {"intrinsic": 0.96, "Bader": 1.24}, "dipole_moment_D": 2.67, "highest_filled_level_eV": -7.14, "orbital_gap_eV": 5.08, "zero_point_energy_kJ_per_mol": 364.4, "entropy_at_298_K_J_per_mol_K": 437, "strongest_harmonic_infrared_bands_[cm⁻¹,km/mol]": [[1093, 145], [1128, 165], [1140, 149], [2931, 94], [3005, 139]], "atoms_Å": "Pb 0.000 0.000 0.000; C 2.910 -0.750 -2.301; C 1.515 -0.302 -2.685; O 0.539 -0.826 -1.818; H 2.965 -1.840 -2.263; H 3.180 -0.348 -1.322; H 3.646 -0.392 -3.026; H 1.278 -0.655 -3.696; H 1.483 0.794 -2.704; C 2.797 2.564 1.427; C 1.435 2.621 0.766; O 1.302 1.623 -0.207; H 3.583 2.642 0.675; H 2.919 3.379 2.145; H 2.930 1.617 1.957; H 1.303 3.600 0.287; H 0.654 2.555 1.543"}}, {"species": "Pb(OH)(OEt)", "name": "ethoxo(hydroxo)lead", "formula": "C2H6O2Pb", "spin": "singlet", "spins_tried": ["singlet", "triplet"], "starts_relaxed": {"by the learned potential": 42, "by DFT, until clearly higher": 4}, "in_PBE0-D3(BJ)": {"bonds_to_the_centre": [{"ligand": "OH", "count": 1, "distances_Å": {"Pb–O": 2.086}, "bond_order": 0.84, "relaxed_force_constant_N_per_m": 247, "ligand's_intrinsic_charge_e": -0.5}, {"ligand": "OEt", "count": 1, "distances_Å": {"Pb–O": 2.087}, "bond_order": 0.82, "relaxed_force_constant_N_per_m": 240, "ligand's_intrinsic_charge_e": -0.49}], "angles_degrees": {"O–Pb–O": [98]}, "centre's_charge_e": {"intrinsic": 0.99, "Bader": 1.26}, "dipole_moment_D": 1.3, "highest_filled_level_eV": -7.4, "orbital_gap_eV": 5.34, "zero_point_energy_kJ_per_mol": 215.6, "entropy_at_298_K_J_per_mol_K": 375, "strongest_harmonic_infrared_bands_[cm⁻¹,km/mol]": [[351, 83], [483, 76], [532, 84], [1140, 162], [2954, 76]], "atoms_Å": "Pb 0.000 0.000 0.000; O 1.959 -0.206 -0.687; H 2.587 0.424 -0.328; C 1.773 3.355 0.583; C 1.519 2.234 1.571; O 0.306 1.582 1.326; H 0.951 4.072 0.605; H 2.700 3.884 0.820; H 1.857 2.965 -0.436; H 1.485 2.644 2.588; H 2.369 1.533 1.557"}}, {"species": "C2H4", "name": "ethylene", "formula": "C2H4", "smiles": "C=C", "spin": "singlet"}], "run_times": ["search over shapes, conformers and spins, with the learned potential OrbMol-v2, 3 runs (6 to 17 atoms): 14 to 104 s each on 4 vCPUs (AMD EPYC, Intel Xeon).", "PBE0-D3(BJ) relaxations and vibrations, in the DFT code (17 atoms): 886 s on 8 vCPUs (AMD EPYC).", "single points in four functionals, with PBE0's charges and bond orders, in the DFT code, 2 runs (17 atoms): 172 to 314 s each on 8 vCPUs (AMD EPYC).", "PBE0-D3(BJ) relaxations and vibrations, in the DFT code, 2 runs (6 to 11 atoms): 10 to 602 s each on 4 vCPUs (AMD EPYC, Intel Xeon).", "single points in four functionals, with PBE0's charges and bond orders, in the DFT code, 2 runs (6 to 11 atoms): 17 to 144 s each on 4 vCPUs (AMD EPYC).", "PBE0 single points without and with spin–orbit coupling, in the DFT code, 2 runs (17 atoms): 14 to 23 s each on 8 vCPUs (AMD EPYC).", "CCSD(T) in a triple-zeta basis, and MP2 in a quadruple-zeta one, in the DFT code, 3 runs (11 to 17 atoms): 56 to 337 s each on 16 vCPUs (AMD EPYC).", "PBE0 single points without and with spin–orbit coupling, in the DFT code, 2 runs (6 to 11 atoms): 3 to 10 s each on 4 vCPUs (AMD EPYC).", "CCSD(T) in a triple-zeta basis, and MP2 in a quadruple-zeta one, in the DFT code (6 atoms): 5 s on 4 vCPUs (AMD EPYC).", "search for the saddle point, with the learned potential OrbMol-v2 (17 atoms): 295 s on 4 vCPUs (AMD EPYC).", "PBE0-D3(BJ) saddle search and vibrations, in the DFT code (17 atoms): 226 s on 8 vCPUs (AMD EPYC)."]}